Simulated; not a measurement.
{"formula": "V4Rh5", "space_group": "I4/mmm", "property": "relaxed structure and formation energy", "method": {"name": "r²SCAN", "program": "dft", "known_error": "On magnetic metals in our tests, it missed measured formation enthalpies by 0.08 eV per atom and volumes by 2% on average. Its competing phases and elements may have used any of our builds. Put on one zero, their energies agreed within 0.13 meV per atom in nine of ten, but about one magnetic run in fifty ended in another state."}, "notes": ["A learned potential took the relaxation's first steps, and DFT finished it. No distortion of lower symmetry was looked for, except any that an order of spins or orbitals brings, so the crystal may be unstable against one.", "The hull is built from a list of measured and predicted phases of these elements, in the same method. Most of those were relaxed by a learned potential and then loosely by DFT, which in a few left the potential's cell as it was.", "In our tests the cohesive energies of 22 transition metals missed by 0.4 eV per atom on average, and a compound carries its elements' errors in proportion.", "The states at the Fermi level are averaged over about 0.1 eV.", "A label such as Rh1 counts that element's sites, in the structure's order.", "The formation energy is relative to bcc V and fcc Rh.", "Our list of phases has no other structure of this formula, so none was compared.", "r²SCAN can give a metal moments that are too large, or that the real one lacks, and can choose the wrong order."], "caution": "Some of these results are doubtful; see the notes after them.", "structure": {"cell": {"a": 8.038, "c": 3.798}, "sites": [["V", "8i", 0.3209, 0, 0], ["Rh", "2a", 0, 0, 0], ["Rh", "8h", 0.3323, 0.3323, 0]], "relaxed_in": "r²SCAN", "before_relaxation": {"source": "a calculated one from the Alexandria database", "space_group": "I4/mmm", "cell": {"a": 8.102, "c": 3.81}, "sites": [["V", "8i", 0.3226, 0, 0], ["Rh", "2a", 0, 0, 0], ["Rh", "8h", 0.3326, 0.3326, 0]]}}, "values": {"formation_energy_eV_per_atom": -0.361, "energy_above_hull_meV_per_atom": 77, "cohesive_energy_eV_per_atom": 5.46, "band_gap_eV": 0.0, "states_at_fermi_level_per_eV_per_atom": 0.84, "unenhanced_sommerfeld_coefficient_mJ_per_K2_per_mol_of_atoms": 1.97, "density_g_per_cm3": 9.72, "volume_Å3_per_atom": 13.63, "magnetic_order": "antiferromagnetic", "kind_of_order_is_decided_in_this_method": false, "net_moment_μB_per_formula_unit": 0.0, "dimensions_of_bonding": 3, "is_polar": false, "nearest_neighbours_Å": {"V–Rh": 2.58}, "neighbours": {"V": "7 Rh (1 at 2.58, 4 at 2.63 and 2 at 2.67 Å) and 5 V (4 at 2.78 and 1 at 2.88 Å) [cuboctahedron]", "Rh1": "4 V at 2.58 Å and 8 Rh at 2.69 Å [cuboctahedron]", "Rh2": "6 V (4 at 2.63 and 2 at 2.67 Å) and 6 Rh (2 at 2.67, 2 at 2.69 and 2 at 2.70 Å) [cuboctahedron]"}, "lowest_mixture_of_other_formulas": [{"formula": "VRh", "space_group": "Cmmm", "share_of_atoms": 0.778, "formation_energy_eV_per_atom": -0.442, "structure_is_from": "the Materials Project"}, {"formula": "VRh3", "space_group": "P6_3/mmc", "share_of_atoms": 0.222, "formation_energy_eV_per_atom": -0.424, "structure_is_from": "the Materials Project"}], "energy_above_that_mixture_meV_per_atom": 77}, "notes_on_the_results": {"notes": ["The VRh₃ in the mixture lies 9 meV per atom below a measured form, which is in space group Pm-3m (COD 1523066).", "The magnetic order is undecided, since the lowest states are too close to rank with confidence.", "In its magnetic order, a distortion strains the crystal by up to 1.8% and shifts atoms by up to 0.06 Å, which is averaged out in the structure that is given."]}, "run_times": {"relaxation_and_ground_state": ["The learned potential PET-OMat, first guess at the structure, which DFT may not use (9 atoms): 8 s on 4 vCPUs (Intel Xeon).", "r²SCAN single point, 8 runs: from 9 s (9 atoms, 81 k-points, spin-polarised) to 72 s (9 atoms, 320 k-points, spin-polarised, light settings) on 4 vCPUs (Intel Xeon), summing to 3.9 min.", "r²SCAN single point, 10 runs (spin-polarised): from 8 s (18 atoms, 160 k-points, light settings) to 3.8 min (36 atoms, 384 k-points) on 16 vCPUs, summing to 8.9 min.", "r²SCAN relaxation, 5 runs (spin-polarised): from 14 s (9 atoms, 320 k-points, 5 steps) to 2.9 min (36 atoms, 90 k-points, 17 steps) on 16 vCPUs, summing to 6.7 min.", "r²SCAN single point, 2 runs (spin-polarised, light settings): 3.3 min (18 atoms, 160 k-points) and 3.4 min (9 atoms, 320 k-points) on 4 vCPUs (Intel Xeon).", "r²SCAN single point, 2 runs (18 atoms, 160 k-points, spin-polarised, light settings): 48 s to 2.9 min each on 16 vCPUs (AMD EPYC).", "r²SCAN single point with band energies (18 atoms, 768 k-points, bands at 258 k-points, spin-polarised): 84 s on 16 vCPUs (AMD EPYC).", "Together these used 6.2 vCPU-hours."]}}